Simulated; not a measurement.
{"material": "amorphous Si₀.₇Mg₀.₃O₁.₀₃N₀.₄₄ on monolayer MoS₂", "family": "amorphous insulators on monolayer channels", "design": {"channel": "MoS2", "host": "Si", "guest": "Mg", "share": 0.3, "nitrogen": 0.3}, "what": "one periodic stack of amorphous Si₀.₇Mg₀.₃O₁.₀₃N₀.₄₄ and monolayer MoS₂, with two interfaces", "formula": "Mg17Mo12H8N26O60S24Si39", "method": "A stack is periodic, with one perfect trigonal prismatic sheet of 12 formula units between the two faces of a film of the insulator. The film was melted and quenched alone by the learned potential PET-MAD, with every mass set to 25 u, and four hydrogens on each face, which extra anions balance (two H₂O in an oxide). Restraints kept it within 21 Å, the anions apart, and each hydrogen on an anion near its face. That potential, with D3's dispersion, laid the sheet on the film and set the stack's height. Then r²SCAN+rVV10 relaxed its atoms for up to about eight steps at Γ, and r²SCAN at one other k-point lined up the sheet and the film's middle by the potentials at their atoms. The insulator's edges are medians over 6 cells of the glass alone, which PET-MAD quenched and r²SCAN relaxed. They are from PBE0 with 1/ε∞ of exact exchange, in one snapshot of PET-MAD's zero-point and 300 K vibrations. The sheet is cut from the 2H crystal, as r²SCAN+rVV10 relaxes that. Its edges are the free sheet's in HSE06, each moved as spin–orbit coupling moves r²SCAN's. The code is our DFT code, but for the crystal, the spin–orbit shifts and the glass's ε∞, which are VASP's.", "check_against_measurements": {"summary": "This method failed its check, against 20 barriers for holes by photoemission on MoS₂ and WS₂ of one or more layers. A change of insulator was 1.31 eV off (root mean square), where 0.5 was allowed and predicting no change gives 1.28. The values were 1.0 eV off, and the worst, one each of TiO₂ and ZnO, 2.5 eV. Three changes of channel on silica were 0.95 eV off, against 0.57. Six conduction edges by internal photoemission were from 0.4 eV too low to 1.4 eV too high. These figures are from before hydrogen was tethered to the anions in the melt. The channel's gap, which the barrier for electrons subtracts, is unchecked, as are the density, the permittivity and the bonds.", "properties": {}}, "caveats": ["The barriers rest on the dipoles of the film's faces, which the potential and the assumed amount of hydrogen set, and the standard errors leave that out. The potential feels no long-range field, and nothing keeps a film unpolarised. So a stack's barriers are for the film's middle, between faces whose own can differ by 2 eV. An insulator that is grown on a sheet may meet it quite differently, and its screening of the sheet's gap isn't included.", "A stack has a gap if r²SCAN gives it over 0.3 eV at its one k-point. The others are averaged in, and the mean is unsound if they are the majority.", "By our own rule, a cell is partly crystallised if its cations' strongest Bragg peak is over half a perfect crystal's. Glassy ones have 0.15 to 0.4 of it, and some lie between.", "The hybrid's gaps of these glasses can miss those of real films by about 2 eV either way. Silica's is 9.9 eV against a measured 8.9 (Afanas'ev and Stesmans, 2000).", "The quick quench leaves defects in some films, such as molecules of water, or silicon with under four anions."], "against_photoemission": "This very pair wasn't compared. In the check's SiO₂ on monolayer MoS₂, the insulator's conduction edge over the channel's valence edge is 1.41 eV above one group's measured value. In the check's SiO₂ on multilayer MoS₂, the insulator's conduction edge over the channel's valence edge is 0.97 eV above one group's measured value. Nitrogen moves the valence edge, and this design may miss by another amount.", "this_stack": {"electron_barrier_ev": 2.255, "hole_barrier_ev": 1.899, "r2scan_gap_at_one_k_point_ev": 1.865}, "mean_of_all_stacks": {"electron_barrier_ev": 2.548, "hole_barrier_ev": 1.61, "percent_with_a_gap": 68.75}, "partly_crystallised": false, "strongest_bragg_peak_of_the_cations": 0.199, "closest_pair_across_without_hydrogen": {"atoms": "S–O", "angstrom": 2.91}, "hydrogens_on_no_anion": 0, "quench_ps": 14.4, "structure_from_learned_potential": {"lattice_angstrom": [[11.0, 0.0, 0.0], [-5.5, 9.526, 0.0], [0.0, 0.0, 28.12]], "sites_fractional": [["Mo", 0.1687, 0.6726, 0.0549], ["S", 0.8374, 0.3393, 0.9995], ["S", 0.836, 0.3396, 0.1099], ["Mo", 0.3365, 0.0054, 0.0545], ["S", 0.0032, 0.6732, 0.9994], ["S", 0.0024, 0.6722, 0.1101], ["Mo", 0.1702, 0.1722, 0.0552], ["S", 0.837, 0.8393, 0.9997], ["S", 0.8364, 0.8386, 0.1103], ["Mo", 0.3368, 0.5056, 0.055], ["S", 0.0026, 0.1713, 0.0002], ["S", 0.003, 0.1721, 0.1104], ["Mo", 0.5029, 0.8383, 0.0546], ["S", 0.1696, 0.507, 0.0004], ["S", 0.1698, 0.5065, 0.1103], ["Mo", 0.5044, 0.3402, 0.0543], ["S", 0.1693, 0.0056, 0.9997], ["S", 0.1704, 0.0054, 0.1101], ["Mo", 0.6706, 0.6724, 0.0548], ["S", 0.337, 0.3389, 1.0], ["S", 0.3377, 0.3395, 0.1101], ["Mo", 0.8361, 0.0046, 0.0552], ["S", 0.5031, 0.6715, 0.9994], ["S", 0.5036, 0.6726, 0.1101], ["Mo", 0.6703, 0.1724, 0.0544], ["S", 0.3359, 0.8382, 0.9993], ["S", 0.3359, 0.8381, 0.1096], ["Mo", 0.8372, 0.5064, 0.0544], ["S", 0.5036, 0.1725, 0.9991], ["S", 0.5042, 0.1745, 0.1089], ["Mo", 0.0028, 0.8385, 0.055], ["S", 0.6712, 0.5068, 0.999], ["S", 0.6711, 0.5061, 0.1097], ["Mo", 0.003, 0.3389, 0.0552], ["S", 0.6705, 0.005, 0.9995], ["S", 0.6694, 0.0059, 0.1098], ["Si", 0.1565, 0.721, 0.45], ["N", 0.9669, 0.33, 0.4803], ["Mg", 0.9167, 0.0652, 0.8283], ["N", 0.0742, 0.4686, 0.7674], ["N", 0.3352, 0.157, 0.4596], ["Si", 0.8115, 0.5113, 0.8202], ["N", 0.6527, 0.3962, 0.8433], ["O", 0.4307, 0.8594, 0.558], ["O", 0.1996, 0.1646, 0.6654], ["Mg", 0.3842, 0.8806, 0.8025], ["O", 0.841, 0.888, 0.8606], ["Si", 0.9562, 0.977, 0.5477], ["O", 0.3693, 0.4388, 0.6064], ["O", 0.5129, 0.7987, 0.3159], ["N", 0.0499, 0.923, 0.515], ["O", 0.7349, 0.5903, 0.544], ["O", 0.7868, 0.4457, 0.3748], ["Si", 0.8939, 0.183, 0.3131], ["O", 0.6629, 0.3191, 0.4522], ["Si", 0.3571, 0.3064, 0.4372], ["Mg", 0.6683, 0.225, 0.812], ["O", 0.1049, 0.3111, 0.6163], ["O", 0.3409, 0.4356, 0.461], ["O", 0.5789, 0.5232, 0.2182], ["Mg", 0.5072, 0.1208, 0.4339], ["Si", 0.6849, 0.3333, 0.3304], ["N", 0.4057, 0.6331, 0.3886], ["O", 0.9475, 0.5224, 0.6929], ["O", 0.1888, 0.364, 0.9144], ["O", 0.9186, 0.1034, 0.6628], ["Si", 0.091, 0.1721, 0.3897], ["O", 0.5064, 0.8377, 0.7665], ["O", 0.3006, 0.9693, 0.5259], ["Si", 0.5399, 0.4555, 0.839], ["Si", 0.0683, 0.1586, 0.6362], ["Si", 0.4412, 0.9226, 0.2428], ["Si", 0.4146, 0.4334, 0.7344], ["Si", 0.2261, 0.4098, 0.5766], ["O", 0.4452, 0.3169, 0.7075], ["Mg", 0.1187, 0.8062, 0.5622], ["O", 0.2825, 0.8116, 0.2537], ["Mg", 0.4923, 0.7678, 0.7001], ["O", 0.4917, 0.4574, 0.7841], ["N", 0.7521, 0.8331, 0.7712], ["Si", 0.9272, 0.6201, 0.3901], ["O", 0.7648, 0.2384, 0.323], ["Mg", 0.0073, 0.39, 0.4119], ["Mg", 0.1106, 0.6338, 0.811], ["O", 0.2373, 0.5914, 0.314], ["O", 0.2801, 0.4964, 0.8268], ["N", 0.1623, 0.8796, 0.4358], ["O", 0.5217, 0.9358, 0.4031], ["Si", 0.1241, 0.9033, 0.3785], ["O", 0.06, 0.0124, 0.3715], ["N", 0.238, 0.5633, 0.5597], ["O", 0.5485, 0.7228, 0.4568], ["O", 0.2889, 0.0412, 0.7231], ["N", 0.6819, 0.3959, 0.6234], ["Si", 0.1574, 0.8859, 0.7323], ["N", 0.9977, 0.7556, 0.3491], ["N", 0.8182, 0.6242, 0.4329], ["Si", 0.6871, 0.4584, 0.4257], ["O", 0.0403, 0.0396, 0.5971], ["Mg", 0.6494, 0.5106, 0.6738], ["N", 0.4973, 0.5717, 0.6983], ["Si", 0.8562, 0.7678, 0.7494], ["O", 0.6947, 0.1526, 0.6425], ["O", 0.8023, 0.4048, 0.7724], ["Mg", 0.4237, 0.3486, 0.3347], ["Mg", 0.9002, 0.7128, 0.4945], ["Mg", 0.1793, 0.7329, 0.3105], ["Mg", 0.6127, 0.0083, 0.3425], ["N", 0.6275, 0.4268, 0.3026], ["O", 0.1992, 0.8106, 0.7729], ["N", 0.1035, 0.2468, 0.8238], ["N", 0.0619, 0.5974, 0.4083], ["O", 0.2944, 0.717, 0.8475], ["Mg", 0.1961, 0.4157, 0.282], ["O", 0.5281, 0.6811, 0.5487], ["Si", 0.7921, 0.1285, 0.6797], ["O", 0.1147, 0.7979, 0.682], ["O", 0.0799, 0.1696, 0.4477], ["Si", 0.3395, 0.1647, 0.6836], ["N", 0.7853, 0.9995, 0.3124], ["Si", 0.6773, 0.9374, 0.7654], ["O", 0.2714, 0.9475, 0.3481], ["N", 0.0007, 0.2703, 0.2673], ["Mg", 0.0457, 0.4975, 0.5267], ["Si", 0.965, 0.6621, 0.6668], ["Si", 0.2378, 0.3509, 0.8614], ["O", 0.0772, 0.6824, 0.5028], ["O", 0.5552, 0.1465, 0.569], ["N", 0.4304, 0.7095, 0.6335], ["O", 0.9209, 0.088, 0.5226], ["O", 0.6098, 0.6254, 0.8534], ["O", 0.0188, 0.8968, 0.7462], ["Si", 0.4549, 0.7803, 0.4255], ["O", 0.8465, 0.4269, 0.5456], ["O", 0.489, 0.0293, 0.2922], ["N", 0.9472, 0.6539, 0.6073], ["Si", 0.3998, 0.7037, 0.5739], ["O", 0.4596, 0.0264, 0.1984], ["O", 0.3362, 0.1746, 0.298], ["Si", 0.156, 0.3852, 0.7843], ["Si", 0.595, 0.5521, 0.2759], ["N", 0.8263, 0.6653, 0.7982], ["O", 0.6873, 0.9814, 0.708], ["O", 0.2666, 0.2718, 0.3849], ["O", 0.7461, 0.0723, 0.8008], ["Si", 0.5984, 0.219, 0.6217], ["Si", 0.6706, 0.6878, 0.5665], ["Si", 0.0361, 0.2314, 0.495], ["O", 0.8598, 0.2577, 0.7163], ["O", 0.3884, 0.3577, 0.8672], ["Mg", 0.8745, 0.8543, 0.3263], ["O", 0.6326, 0.6302, 0.6212], ["N", 0.0003, 0.238, 0.3636], ["Si", 0.9283, 0.4164, 0.7363], ["O", 0.2481, 0.3722, 0.7411], ["O", 0.9493, 0.5483, 0.8491], ["N", 0.5262, 0.444, 0.4142], ["O", 0.442, 0.145, 0.6473], ["Si", 0.3975, 0.0874, 0.3202], ["O", 0.8025, 0.8429, 0.5595], ["O", 0.4774, 0.0751, 0.8186], ["O", 0.8359, 0.6793, 0.6981], ["N", 0.577, 0.887, 0.2338], ["O", 0.1737, 0.2992, 0.5313], ["O", 0.5319, 0.1943, 0.3593], ["Si", 0.4687, 0.5662, 0.4307], ["O", 0.3165, 0.751, 0.4567], ["Si", 0.6574, 0.8522, 0.2808], ["Si", 0.7518, 0.7528, 0.8287], ["N", 0.7069, 0.7294, 0.285], ["N", 0.4239, 0.5101, 0.2995], ["Si", 0.468, 0.0086, 0.5352], ["Si", 0.4658, 0.5791, 0.6395], ["Si", 0.2091, 0.0014, 0.4836], ["O", 0.5688, 0.0623, 0.4899], ["Si", 0.3978, 0.632, 0.3284], ["Mg", 0.7555, 0.2616, 0.5018], ["Si", 0.8008, 0.508, 0.5831], ["H", 0.5591, 0.4311, 0.2089], ["H", 0.624, 0.9182, 0.2016], ["H", 0.3751, 0.0267, 0.1901], ["H", 0.9612, 0.2439, 0.234], ["H", 0.3008, 0.6008, 0.8381], ["H", 0.4212, 0.1159, 0.8274], ["H", 0.2911, 0.7248, 0.8815], ["H", 0.0956, 0.3502, 0.917]]}, "structure_after_r2scan": {"lattice_angstrom": [[11.0, 0.0, 0.0], [-5.5, 9.526, 0.0], [0.0, 0.0, 28.12]], "sites_fractional": [["Mo", 0.1769, 0.6846, 0.0535], ["S", 0.8447, 0.3508, 0.9974], ["S", 0.8437, 0.3509, 0.1086], ["Mo", 0.3447, 0.0179, 0.0529], ["S", 0.011, 0.685, 0.9975], ["S", 0.01, 0.684, 0.1088], ["Mo", 0.1782, 0.1846, 0.0533], ["S", 0.8444, 0.851, 0.9976], ["S", 0.8438, 0.8502, 0.1089], ["Mo", 0.3445, 0.5176, 0.0534], ["S", 0.0101, 0.1831, 0.9982], ["S", 0.011, 0.184, 0.1089], ["Mo", 0.5106, 0.8502, 0.053], ["S", 0.1774, 0.5193, 0.9986], ["S", 0.1775, 0.5177, 0.1091], ["Mo", 0.5117, 0.3518, 0.0527], ["S", 0.1775, 0.0178, 0.9976], ["S", 0.1785, 0.0178, 0.1087], ["Mo", 0.6777, 0.6842, 0.053], ["S", 0.3452, 0.3513, 0.998], ["S", 0.3453, 0.3512, 0.1088], ["Mo", 0.8438, 0.0168, 0.0534], ["S", 0.5106, 0.6835, 0.9975], ["S", 0.5113, 0.6842, 0.1088], ["Mo", 0.6777, 0.1842, 0.0529], ["S", 0.3438, 0.8503, 0.9975], ["S", 0.3439, 0.8504, 0.1083], ["Mo", 0.8444, 0.5177, 0.0528], ["S", 0.5114, 0.1845, 0.9971], ["S", 0.5117, 0.1862, 0.1078], ["Mo", 0.0108, 0.851, 0.0533], ["S", 0.6782, 0.5183, 0.997], ["S", 0.6784, 0.5178, 0.1083], ["Mo", 0.0107, 0.3508, 0.0535], ["S", 0.6777, 0.017, 0.9976], ["S", 0.677, 0.0173, 0.1086], ["Si", 0.1527, 0.7171, 0.4499], ["N", 0.9672, 0.3277, 0.4803], ["Mg", 0.9128, 0.0644, 0.8311], ["N", 0.0733, 0.466, 0.7687], ["N", 0.3333, 0.154, 0.4596], ["Si", 0.8092, 0.5077, 0.8216], ["N", 0.6503, 0.3926, 0.8443], ["O", 0.4321, 0.8557, 0.5569], ["O", 0.2022, 0.1608, 0.665], ["Mg", 0.3811, 0.8779, 0.8033], ["O", 0.8351, 0.8843, 0.8615], ["Si", 0.955, 0.9741, 0.548], ["O", 0.3695, 0.4359, 0.6064], ["O", 0.51, 0.7958, 0.3154], ["N", 0.0492, 0.9204, 0.5156], ["O", 0.7332, 0.5848, 0.5452], ["O", 0.7812, 0.4451, 0.374], ["Si", 0.8907, 0.18, 0.3136], ["O", 0.6614, 0.3181, 0.4517], ["Si", 0.3518, 0.3017, 0.4368], ["Mg", 0.6651, 0.2223, 0.8131], ["O", 0.1052, 0.3082, 0.6168], ["O", 0.3329, 0.4305, 0.4598], ["O", 0.5771, 0.5217, 0.2174], ["Mg", 0.505, 0.1205, 0.4347], ["Si", 0.6806, 0.3303, 0.33], ["N", 0.4006, 0.6293, 0.3878], ["O", 0.9479, 0.5205, 0.6941], ["O", 0.1922, 0.371, 0.9149], ["O", 0.923, 0.1034, 0.6654], ["Si", 0.0872, 0.1679, 0.3899], ["O", 0.5042, 0.8383, 0.7661], ["O", 0.2995, 0.9649, 0.5254], ["Si", 0.5375, 0.4518, 0.8399], ["Si", 0.0698, 0.1562, 0.637], ["Si", 0.4423, 0.9246, 0.2421], ["Si", 0.4125, 0.4295, 0.7354], ["Si", 0.2257, 0.4062, 0.5768], ["O", 0.4445, 0.3134, 0.7087], ["Mg", 0.1162, 0.8016, 0.5623], ["O", 0.282, 0.8154, 0.2517], ["Mg", 0.494, 0.7675, 0.6997], ["O", 0.4912, 0.4543, 0.7848], ["N", 0.7454, 0.8252, 0.7717], ["Si", 0.9237, 0.6168, 0.3899], ["O", 0.7616, 0.2366, 0.3229], ["Mg", 0.0104, 0.389, 0.4121], ["Mg", 0.1078, 0.6305, 0.8132], ["O", 0.2345, 0.5911, 0.3122], ["O", 0.2813, 0.494, 0.8268], ["N", 0.1587, 0.8757, 0.4357], ["O", 0.5176, 0.9321, 0.4036], ["Si", 0.1211, 0.8994, 0.3785], ["O", 0.056, 0.008, 0.3718], ["N", 0.2378, 0.5596, 0.56], ["O", 0.5431, 0.7171, 0.4562], ["O", 0.2857, 0.0381, 0.7254], ["N", 0.679, 0.3907, 0.6243], ["Si", 0.153, 0.8826, 0.7338], ["N", 0.995, 0.7525, 0.3488], ["N", 0.8156, 0.6221, 0.4329], ["Si", 0.6836, 0.457, 0.4254], ["O", 0.0367, 0.0363, 0.5978], ["Mg", 0.6461, 0.5048, 0.6749], ["N", 0.4935, 0.5669, 0.6988], ["Si", 0.8524, 0.7629, 0.7504], ["O", 0.6989, 0.1501, 0.6421], ["O", 0.8017, 0.4035, 0.7733], ["Mg", 0.4187, 0.3441, 0.3332], ["Mg", 0.8973, 0.7095, 0.4951], ["Mg", 0.1766, 0.7336, 0.3084], ["Mg", 0.6089, 0.0026, 0.343], ["N", 0.6219, 0.4213, 0.3011], ["O", 0.1937, 0.806, 0.7742], ["N", 0.1013, 0.245, 0.8255], ["N", 0.0579, 0.5938, 0.4083], ["O", 0.2928, 0.7142, 0.8479], ["Mg", 0.1938, 0.4146, 0.2803], ["O", 0.5283, 0.6764, 0.5488], ["Si", 0.7942, 0.1268, 0.6806], ["O", 0.112, 0.7963, 0.6831], ["O", 0.0794, 0.1663, 0.4479], ["Si", 0.3401, 0.1606, 0.6854], ["N", 0.7819, 0.9966, 0.3125], ["Si", 0.6753, 0.934, 0.766], ["O", 0.2687, 0.9447, 0.3479], ["N", 0.9977, 0.2664, 0.2677], ["Mg", 0.0446, 0.4942, 0.5273], ["Si", 0.9633, 0.6589, 0.6677], ["Si", 0.2373, 0.3493, 0.8622], ["O", 0.0739, 0.6782, 0.5028], ["O", 0.5476, 0.1395, 0.571], ["N", 0.4313, 0.7072, 0.633], ["O", 0.9192, 0.0842, 0.5227], ["O", 0.6065, 0.6211, 0.8546], ["O", 0.0143, 0.8934, 0.7472], ["Si", 0.4498, 0.7754, 0.4253], ["O", 0.8446, 0.4225, 0.5463], ["O", 0.4873, 0.0268, 0.2926], ["N", 0.9452, 0.6491, 0.6082], ["Si", 0.3998, 0.7002, 0.5736], ["O", 0.4676, 0.0333, 0.1985], ["O", 0.3318, 0.1692, 0.297], ["Si", 0.154, 0.3811, 0.7851], ["Si", 0.5917, 0.5489, 0.2753], ["N", 0.824, 0.6621, 0.7997], ["O", 0.6886, 0.9791, 0.7085], ["O", 0.2627, 0.2669, 0.3841], ["O", 0.744, 0.0682, 0.8016], ["Si", 0.5981, 0.2138, 0.623], ["Si", 0.67, 0.6833, 0.5674], ["Si", 0.0349, 0.2281, 0.4953], ["O", 0.8566, 0.255, 0.7176], ["O", 0.386, 0.3532, 0.8679], ["Mg", 0.8727, 0.8516, 0.326], ["O", 0.6325, 0.628, 0.6223], ["N", 0.9951, 0.2332, 0.3644], ["Si", 0.9274, 0.4141, 0.7375], ["O", 0.2453, 0.3647, 0.7423], ["O", 0.9456, 0.5421, 0.851], ["N", 0.5215, 0.4407, 0.4141], ["O", 0.4454, 0.1381, 0.6512], ["Si", 0.3948, 0.0844, 0.3201], ["O", 0.8022, 0.8382, 0.5598], ["O", 0.4762, 0.0706, 0.8221], ["O", 0.8333, 0.6739, 0.6992], ["N", 0.5765, 0.8868, 0.2335], ["O", 0.1723, 0.2943, 0.5318], ["O", 0.5279, 0.1927, 0.3591], ["Si", 0.4621, 0.5609, 0.4298], ["O", 0.3122, 0.7459, 0.4568], ["Si", 0.655, 0.8495, 0.2806], ["Si", 0.7478, 0.7487, 0.8296], ["N", 0.7039, 0.7262, 0.2847], ["N", 0.4207, 0.5078, 0.2984], ["Si", 0.4667, 0.0054, 0.5355], ["Si", 0.4643, 0.5757, 0.64], ["Si", 0.2071, 0.998, 0.4835], ["O", 0.5694, 0.0639, 0.4906], ["Si", 0.3939, 0.6291, 0.3275], ["Mg", 0.757, 0.2621, 0.5007], ["Si", 0.799, 0.5027, 0.5841], ["H", 0.5565, 0.4289, 0.2086], ["H", 0.6269, 0.9233, 0.202], ["H", 0.387, 0.0416, 0.1907], ["H", 0.9556, 0.2401, 0.2346], ["H", 0.3003, 0.5961, 0.8377], ["H", 0.4226, 0.1102, 0.8351], ["H", 0.295, 0.7233, 0.882], ["H", 0.1003, 0.3608, 0.9172]]}, "definitions": "The barrier for holes is the channel's valence edge less the insulator's, and that for electrons is the insulator's conduction edge less the channel's. By our own rule, the glass's valence edge passes over one filled level for every 20 anions, which in oxides usually puts it 0.2 to 0.7 eV under the highest, and with nitrogen can put it further. Its conduction edge passes over up to as many empty levels that are spread over fewer than ten atoms.", "run_times": ["r²SCAN and HSE06 on the channel in our DFT code, 2 runs (3 to 12 atoms): 8 to 30 s each on 16 vCPUs (AMD EPYC, Intel Xeon).", "melt, quench and vibrations of the glass with PET-MAD, 6 runs (124 atoms): 2,067 to 3,829 s each on 4 vCPUs (AMD EPYC).", "r²SCAN relaxation of the glass in our DFT code, 6 runs (124 atoms): 126 to 551 s each on 16 vCPUs (AMD EPYC, Intel Xeon).", "levels of the glass in our DFT code, once with HSE06 and twice with dielectric-dependent PBE0, 6 runs (124 atoms): 183 to 362 s each on 16 vCPUs (AMD EPYC, Intel Xeon).", "melt and quench of the film with PET-MAD, 16 runs (150 atoms): 918 to 3,457 s each on 4 vCPUs (AMD EPYC, Intel Xeon).", "relaxation of the sheet on the film with PET-MAD and D3, 16 runs (186 atoms): 494 to 1,458 s each on 4 vCPUs (AMD EPYC).", "r²SCAN+rVV10 relaxation of the stack in our DFT code, 16 runs (186 atoms): 57 to 361 s each on 16 vCPUs (AMD EPYC, Intel Xeon)."]}